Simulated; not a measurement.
{"formula": "Ba4ScPu3O12", "space_group": "C2/m", "property": "magnetic ordering temperature, exchange couplings and magnons", "method": {"name": "r²SCAN+U (U = 1 eV on Pu) fit to collinear orders' energies, with a classical Monte Carlo", "program": "The DFT code and UppASD 6.0.2", "known_error": "Our tests had too few crystals with such spins to give its error."}, "notes": ["The couplings are from the energies of collinear orders, with the relaxed crystal held. 23 runs were made, in cells of up to 80 atoms. The k-meshes have 8 to 16 points.", "The Curie–Weiss temperature is much rougher than an ordering temperature, and can have the wrong sign where couplings compete.", "With a U the couplings and magnons may still be too strong. Classical spins order too low, which can hide that in the temperature.", "An element's sites are numbered as they come in the structure.", "The remaining notes are on the crystal's structure and ground state.", "With spin–orbit coupling a gap in r²SCAN+U is usually too narrow, so it needn't be nearer the real one than the gap without.", "r²SCAN+U can choose the wrong magnetic order, or give one to a crystal that really has none.", "With a U, an order of the f orbitals can distort a crystal far more than it really does."], "caution": "The crystal's structure or ground state is in some doubt; see the notes after the results.", "structure": {"cell": {"a": 8.607, "b": 12.281, "c": 7.475, "beta": 125.04}, "sites": [["Ba", "2a", 0, 0, 0], ["Ba", "2b", 0, 0.5, 0], ["Ba", "4f", 0.25, 0.25, 0.5], ["Sc", "2c", 0, 0, 0.5], ["Pu", "2d", 0, 0.5, 0.5], ["Pu", "4e", 0.25, 0.25, 0], ["O", "4g", 0, 0.2796, 0], ["O", "4i", 0.2772, 0, 0.5473], ["O", "8j", 0.0978, 0.1236, 0.7448], ["O", "8j", 0.1505, 0.3773, 0.7428]], "relaxed_in": "r²SCAN+U (U = 1 eV on Pu)", "starting_structure": "a calculated one from the Alexandria database"}, "values": {"neel_temperature_K": null}, "ground_state": {"method": "r²SCAN+U", "program": "dft", "energy_above_hull_meV_per_atom": 31, "magnetic_order": "antiferromagnetic"}, "notes_on_the_results": {"notes": ["Because of the f moments of Pu, none of the figures below is given as a value.", "They are fitted to E = −Σ J e·e over pairs of unit vectors, so a positive J favours parallel spins. There are 16 couplings, out to 8.7 Å, which take in those of longer bonds. Of the couplings, 5 are too small to tell from none, and taken as none. The fit has no separate term for 2 bonds within that reach, the shortest at 8.67 Å, so their couplings are either missing or taken in by others. The fit misses the energies by 0.02 meV per spin, where those energies span 15 meV per spin. The spins are Pu1 3.0 and Pu2 4.0 μB, by the orders' net moments. Spin–orbit coupling is left out, and the functional describes the f moments of Pu badly, so what follows may be far from the truth.", "The chief couplings in meV, each with the first atom's number of such neighbours and how their spins lie: Pu2–Pu2 −2.77 (2 at 4.30 Å, opposed), −0.14 (2 at 6.12 Å, parallel), −0.05 (2 at 6.14 Å, parallel), −0.08 (2 at 7.49 Å, opposed), −0.05 (2 at 7.49 Å, opposed), +0.26 (2 at 8.61 Å, parallel); Pu1–Pu2 +4.25 (4 at 4.33 Å, parallel), −0.21 (4 at 6.11 Å, opposed), −0.15 (4 at 6.11 Å, opposed); Pu1–Pu1 −0.41 (2 at 8.61 Å, parallel), +0.31 (4 at 8.67 Å, parallel).", "All of one atom's couplings add up to: Pu1 +18.9, Pu2 +15.2 meV. In such a sum each counts as positive where it favours this order. In the model, parallel spins lie 4.8 meV per spin above this order, with the structure held.", "In the model this order is stable against every small turn, so no spiral, canting or other order lies lower.", "In a classical Monte Carlo (UppASD) it orders at 42 K, against 64 K in mean field. The Curie–Weiss temperature is +18 K for these classical spins.", "Magnons, by UppASD's linear spin-wave theory without anisotropy: their band is 17 meV wide, and long waves travel at 2.0 km/s.", "With the same couplings, quantum spins that all had one S would have mean-field and Curie–Weiss temperatures (S + 1)/S times as large as these classical ones. But the model's moments differ in size, and if the real spins do too, no such factor holds.", "The remaining notes are on the crystal's structure and ground state.", "The crystal's relaxation began in space group Im-3m with 20 atoms in the primitive cell, and didn't keep that symmetry.", "The ground state's moments on plutonium are the spins alone, without the orbital moments that spin–orbit coupling brings. The real moments on plutonium, and their order, may be quite different, or they may vanish.", "The ground state's band edges weren't searched for again with spin–orbit coupling, so its gap with that may be too wide."]}, "run_times": {"this_property": ["r²SCAN+U single point, 23 runs (spin-polarised): from 35 s (40 atoms, 16 k-points) to 21 min (80 atoms, 8 k-points) on 16 vCPUs, summing to 2.5 h.", "UppASD, classical Heisenberg Monte Carlo temperature scan with the model's ground state and spin waves (6 spins and 54 couplings per cell, supercells of some thousands of spins): 14 s on 16 vCPUs (Intel Xeon).", "Together these used 40 vCPU-hours."]}}